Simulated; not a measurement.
{"formula": "FeCoAl12", "space_group": "Amm2", "property": "phonon-limited electrical resistivity", "method": {"name": "Harmonic phonons and their coupling to the electrons by linear response in r²SCAN, without spin–orbit coupling, and then the Boltzmann equation, whose result our own script scales to the converged plasma energy", "program": "dft", "known_error": "In our tests it gave 0.35 to 1.6 times the measured resistivities of 37 compounds, and typically 0.85 times."}, "notes": ["The mesh of phonons stands for a supercell 11 Å wide. The electrons' smearing of 0.4 eV, with which the phonons were calculated, can hide a weak charge-density wave. For the sums over the Fermi surface, the phonons and their coupling were interpolated onto a much denser mesh.", "The resistivity that is given without an axis is the inverse of the conductivity's mean over directions, the mean free path is a mean too, and the plasma energy a root mean square.", "In our tests on 20 superconductors, λ in r²SCAN was typically 1.5 times the value inferred from experiment.", "The remaining notes are on the crystal's structure and ground state.", "r²SCAN puts the magnetic metals Cr, Fe and Co too low in energy beside many of their compounds, so one that has been made can seem unstable, most of all where that element is among its competing phases."], "caution": "Some of these results are doubtful; see the notes after them.", "values": {"resistivity_300K_microohm_cm": 35, "resistivity_by_axis_300K_microohm_cm": {"a": 28, "b": 51, "c": 32}, "resistivity_rise_300K_percent_per_K": 0.39, "resistivity_77K_microohm_cm": 4.4, "resistivity_of_8nm_wire_along_best_of_three_axes_300K_microohm_cm": 42, "current_weighted_mean_free_path_300K_nm": 6.3, "drude_lifetime_300K_fs": 11, "electronic_thermal_conductivity_by_wiedemann_franz_300K_W_per_m_K": 21, "plasma_energy_eV": 3.5, "plasma_energy_by_axis_eV": {"a": 3.9, "b": 2.9, "c": 3.7}, "root_mean_square_fermi_speed_1e6_m_per_s": 0.46, "states_of_both_spins_at_fermi_level_per_eV_per_atom": 0.33, "electron_phonon_coupling_lambda": 0.39, "transport_electron_phonon_coupling": 0.39, "phonon_energy_below_which_half_of_the_transport_coupling_lies_meV": 23, "phonon_energy_below_which_half_of_the_resistivity_at_77K_lies_meV": 13}, "structure": {"cell": {"a": 8.677, "b": 7.371, "c": 6.412}, "sites": [["Fe", "2a", 0, 0, 0], ["Co", "2b", 0.5, 0, 0.0762], ["Al", "4c", 0.1515, 0, 0.6866], ["Al", "4c", 0.3481, 0, 0.392], ["Al", "4d", 0, 0.1808, 0.3318], ["Al", "4e", 0.5, 0.1816, 0.745], ["Al", "8f", 0.2499, 0.1779, 0.0378]], "relaxed_in": "r²SCAN", "starting_structure": "a guess, made by putting other elements into another crystal's structure, and relaxing or resizing it with learned potentials"}, "ground_state": {"method": "r²SCAN", "program": "dft", "energy_above_hull_meV_per_atom": 31, "magnetic_order": "none"}, "notes_on_the_results": {"notes": ["In μΩ cm, the resistivity is 1207 times the transport coupling, λ_tr, over the square of the plasma energy in eV, times 0.92 for how fully 300 K excites the phonons, and times 0.98 for the rest: the current favours the states that scatter least, and the bands change within kT of the Fermi level. The rise with temperature and the value at 77 K are by Ziman's formula, which at 77 K lay 10 to 80% above the full Boltzmann equation in our tests.", "The wire is a square one along a, the best of three directions at right angles, whose walls scatter every electron diffusely. Wires in other directions may differ: in our two tests on cubic metals, they gave up to 7% more in NiAl, and about twice as much in ReO₃.", "The mean free path isn't scaled to the converged plasma energy, and its convergence with the mesh for the Fermi surface wasn't checked. With an eighth of the points on the mesh for the Fermi surface, the resistivity comes out within 1%, and the wire's differs by under 1%. The full mesh's density of states is within 3% of the converged one. The phonons' own mesh wasn't refined. At q = (0, 0.5, 0.5), q = (0.5, 0, 0) and q = (0.5, 1, 0) in the reciprocal axes of the cell that is given, where a distortion would double the primitive cell, the phonons are merely interpolated, so an instability there could be missed."]}, "run_times": {"this_property": ["r²SCAN single point (14 atoms, 48 k-points): 12 s on 4 vCPUs (AMD EPYC).", "r²SCAN single point (14 atoms, 500 k-points): 7 s on 16 vCPUs (AMD EPYC).", "r²SCAN relaxation (14 atoms, 192 k-points, 5 steps): 11 s on 16 vCPUs (AMD EPYC).", "r²SCAN DFPT electron–phonon coupling with its ground state, Boltzmann resistivity and Eliashberg equations (14 atoms, 216 k-points, 8-point q-mesh, 4,096-point fine k- and q-mesh): 48 min on 60 vCPUs (Intel Xeon).", "Together these used 49 vCPU-hours."]}}